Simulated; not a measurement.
{"formula": "ZrAl", "space_group": "Cmcm", "property": "relaxed structure and formation energy", "method": {"name": "r²SCAN", "program": "dft", "known_error": "On alloys and other crystals with few anions or none in our tests, it missed measured formation enthalpies by 0.05 eV per atom and volumes by 1.5% on average."}, "notes": ["A learned potential took the relaxation's first steps, and DFT finished it. No distortion of lower symmetry was looked for, except any that an order of spins or orbitals brings, so the crystal may be unstable against one.", "The hull is built from a list of measured and predicted phases of these elements, in the same method. Most of those were relaxed by a learned potential and then loosely by DFT, which in a few left the potential's cell as it was.", "In our tests the cohesive energies of 22 transition metals missed by 0.4 eV per atom on average, and a compound carries its elements' errors in proportion.", "The states at the Fermi level are averaged over about 0.1 eV.", "The formation energy is relative to ω-Zr (lower in r²SCAN than its usual form) and fcc Al."], "structure": {"cell": {"a": 3.369, "b": 10.904, "c": 4.275}, "sites": [["Zr", "4c", 0, 0.1592, 0.25], ["Al", "4c", 0, 0.4289, 0.25]], "relaxed_in": "r²SCAN", "before_relaxation": {"source": "a calculated one from the Materials Project", "space_group": "Cmcm", "cell": {"a": 3.379, "b": 10.896, "c": 4.263}, "sites": [["Zr", "4c", 0, 0.1593, 0.25], ["Al", "4c", 0, 0.4287, 0.25]]}}, "values": {"formation_energy_eV_per_atom": -0.519, "energy_above_hull_meV_per_atom": 22, "cohesive_energy_eV_per_atom": 5.16, "band_gap_eV": 0.0, "states_at_fermi_level_per_eV_per_atom": 0.58, "unenhanced_sommerfeld_coefficient_mJ_per_K2_per_mol_of_atoms": 1.37, "density_g_per_cm3": 5.0, "volume_Å3_per_atom": 19.63, "magnetic_order": "none", "dimensions_of_bonding": 3, "is_polar": false, "nearest_neighbours_Å": {"Al–Al": 2.64, "Zr–Al": 2.89}, "neighbours": {"Zr": "7 Al (4 at 2.89, 1 at 2.94 and 2 at 3.02 Å) and 6 Zr (4 at 3.36 and 2 at 3.37 Å)", "Al": "2 Al at 2.64 Å and 7 Zr (4 at 2.89, 1 at 2.94 and 2 at 3.02 Å)"}, "lowest_mixture_of_other_formulas": [{"formula": "Zr6Al7", "space_group": "R-3m", "share_of_atoms": 0.65, "formation_energy_eV_per_atom": -0.558, "structure_is_by_analogy": true}, {"formula": "Zr4Al3", "space_group": "P6/mmm", "share_of_atoms": 0.35, "formation_energy_eV_per_atom": -0.512, "structure_is_from": "the Materials Project"}], "energy_above_that_mixture_meV_per_atom": 22}, "measured": ["Measured: band gap 0 eV (metallic, no gap).", "Measured: density 5.022 g/cm³ (X-ray density).", "Measured: density 5.02 g/cm³ (X-ray density, Guinier X-ray diffraction).", "Measured: formation enthalpy -0.44 eV/atom.", "Measured: formation enthalpy -85 kJ/mol.", "Measured: formation enthalpy -85 kJ/mol, or -0.44 eV/atom."], "notes_on_the_results": {"notes": ["Learned potentials relaxed some other structures of this formula and put them higher, and DFT didn't calculate them, so one may still be lower. The nearest are in space groups P4/mmm and I4_1/amd, and are estimated to lie about 30 and 40 meV per atom higher.", "The relaxed crystal is itself among the listed phases, one from the Materials Project, and the Materials Project or the COD lists a sample in its space group.", "No lower state came from starting with parallel or opposed spins."]}, "run_times": {"relaxation_and_ground_state": ["r²SCAN single point, 9 runs: from 4 s (4 atoms, 144 k-points, spin-polarised) to 57 s (8 atoms, 192 k-points, spin-polarised, light settings) on 4 vCPUs, summing to 2.9 min.", "r²SCAN single point (8 atoms, 192 k-points, spin-polarised, light settings): 14 s on 16 vCPUs (Intel Xeon).", "r²SCAN relaxation (4 atoms, 480 k-points, 7 steps): 26 s on 4 vCPUs (Intel Xeon).", "r²SCAN relaxation (4 atoms, 2,560 k-points, 7 steps): 18 s on 16 vCPUs (AMD EPYC).", "r²SCAN single point with band energies (4 atoms, 576 k-points, bands at 428 k-points): 8 s on 4 vCPUs (AMD EPYC).", "Together these used 22 vCPU-minutes."]}}